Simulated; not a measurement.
{"subject": "Diffusion of one Ir adatom on Ir(111) with a quarter monolayer of N", "series": ["Adatoms on Ir(111) with a quarter monolayer of N, in which the adatom changes", "Ir adatoms on Ir(111), with a quarter monolayer of an adsorbate, in which the adsorbate changes"], "substrate": "The cell has Ir₆₄N₄ and one adatom, in 10.84 × 10.84 Å at 60°, and is 23.4 Å high. It was cut from the fcc crystal (a = 3.834 Å in r²SCAN+rVV10), with close-packed rows along x, and its lowest 32 atoms are held. The added element's arrangement is a chosen model, p(2×2) and begun in the fcc hollows, and wasn't compared with others, such as mixed, clustered or misfitted ones. The clean slab was relaxed in each semilocal method, also from one random shake, which found nothing lower by over 0.02 eV. The lowest site's slab was also relaxed without its adatom. That found nothing lower in RPBE. It ended under that clean slab, by 0.36 eV in r²SCAN+rVV10 (with atoms moved by up to 1.6 Å) and 0.42 eV in PBEsol (with atoms moved by up to 1.6 Å). So there adsorption energies count from that reconstructed layer, which this cell's size may select, and whose arrangement the site may or may not share. The clean surface's other values, the changes from it and the names of places are of the first structure. No other reconstruction was tried, whatever the real face does.", "method": {"r²SCAN+rVV10": "Plane-wave PAW in the DFT code, with a cutoff of 570 eV (the middle of a smooth one), 3 × 3 k-points centred on Γ, Gaussian smearing of 0.15 eV extrapolated to zero, and a dipole correction. Spin is collinear, with a free moment. Each site and saddle is converged to 0.03 eV/Å on DFT's own forces, and each saddle's DFT curvature along its path is negative or nearly zero, unless a doubt says otherwise. Forces had an SCF tolerance of 1e-6 eV an atom, which is looser than the default. Each energy had the default, and the program's search for lower electronic states.", "PBEsol": "Converged in the same way at its own lattice constant (-0.1%), with a cutoff of 510 eV. Its points began at r²SCAN+rVV10's, and it had no search of its own for other sites or paths.", "RPBE": "Converged in the same way at its own lattice constant (+1.4%), with a cutoff of 510 eV. Its points began at r²SCAN+rVV10's, and it had no search of its own for other sites or paths.", "search": "The learned potential PET-MAD-S v1.6.0, corrected to this case's 159 r²SCAN+rVV10 points, proposed the structures. From 10 unlike places it found 36 sites and traced 72 paths between sites. Exchange with the surface's atoms isn't covered. Every energy here is DFT's, but which sites a saddle joins, and the stability of each point in other directions, rest on that corrected potential.", "left_out": "The energies have no zero-point or thermal part, and no spin–orbit coupling. The cell is neutral, and the surface has no defects but those named."}, "known_errors": ["No measurement on a strained, capped, alloyed or partly covered metal was compared. Against 87 measured barriers on flat faces, mostly of metals, r²SCAN+rVV10's median error is 26% (0.08 eV), more often too high than too low, which misses our mark of 20%. Between cases that share an adatom or a substrate and differ by over 0.1 eV, it has the right order in 169 of 186 pairs, with a mean error of 47% of the mean difference. The measurements have errors too, and those of different laboratories sometimes differ severalfold. On the 67 that all three have, the median errors are 25% in r²SCAN+rVV10, 26% in PBEsol and 19% in RPBE.", "Against 26 measured adsorption energies of metal atoms, nearly all on metals, r²SCAN+rVV10's median error is 26% (0.53 eV; always guessing the measured median gives 15%), and it binds too strongly in 21. That misses our mark of 10%.", "A harder search from other starts, begun on another potential, was made for 24 random cases of this sort. It changed none of 31 barriers by over 0.03 eV, and 2 more had a value in only one of the searches. Rearranged structures are only met by chance, and it met one over 0.1 eV below the usual search's lowest in 1 of those cases. In one its lowest site was 1.6 eV (20%) higher.", "In 15 random cases on flat metals, two more layers with a finer k-mesh and more vacuum changed barriers by a mean of 0.01 eV (2% of their mean size) and at most 0.03 eV, and adsorption energies by a mean of 0.04 eV (1% or less of their mean size) and at most 0.14 eV. In 1 case the larger cell gave no barrier. In one more the two cells' lowest sites were unlike structures, 2.8 eV apart.", "In 11 random cases on flat metals, a wider cell changed barriers by a mean of 0.01 eV (3% of their mean size) and at most 0.07 eV, and adsorption energies by a mean of 0.04 eV (1% of their mean size) and at most 0.11 eV. In one more the two cells' lowest sites were unlike structures, 1.1 eV apart."], "meanings": "An adsorption energy is from the clean slab and the free atom, and is negative where the atom binds. A barrier for hopping is the highest saddle on the lowest route that was found from the adatom's lowest site to a copy of it, less that site's energy. A structure counts as rearranged, and not as a site, if an atom of the slab has left its place, or if the adatom lies over 2 Å below where it would touch the slab from above (by covalent radii). The capping N isn't counted in that height, so a site may lie between the caps or under them. At a site the N may have moved to the next hollow, but not off the slab.", "doubts": ["Some of these results are doubtful; see the notes after them."], "energies_eV": {"barrier for hopping, in the easiest direction": {"r²SCAN+rVV10": 0.892, "PBEsol": 0.869, "RPBE": 0.943}, "adsorption energy": {"r²SCAN+rVV10": -5.601, "PBEsol": -6.331, "RPBE": -5.322}}, "agreement_between_methods": ["The barrier for hopping spans 0.074 eV among these 3 methods, or 8% of their mean size.", "The adsorption energy spans 1.009 eV among these 3 methods, or 18% of their mean size.", "They agree on the sign of each energy that more than one of them gives."], "rates_per_second": {"about": "At 25, 100, 250 and 400 °C, for crossing one copy of that saddle from the site that its barrier counts from, by transition-state theory with no tunnelling or recrossing. Every method takes r²SCAN+rVV10's prefactors, which treat the adatom alone, on a held slab, as a quantum harmonic oscillator. The prefactors haven't been checked against measurements, and an error of 0.1 eV in a barrier changes a rate 49-fold at 25 °C and 5.6-fold at 400 °C.", "hopping, in the easiest direction": {"prefactor": "3.7e12, 3.6e12, 3.6e12, 3.6e12 (from vibrations of 2.6, 4.1 and 6.3 THz at the site, and 3.4 and 5.6 THz across the saddle)", "r²SCAN+rVV10": "3.1e-3, 3.3e0, 9.2e3, 7.5e5", "PBEsol": "7.5e-3, 6.6e0, 1.5e4, 1.1e6", "RPBE": "4.2e-4, 6.7e-1, 3.0e3, 3.1e5", "fastest_over_slowest": "18, 10, 5.2, 3.6"}}, "routes_in_r²SCAN+rVV10": {"barrier for hopping, in the easiest direction": "Routes of this height span the whole plane. On the corrected potential one of them has 13 moves, of 0.1, 0.0, 1.6, 0.1, 0.1, 1.3, 0.0, 0.3, 0.2, 0.2, 0.3, 0.0 and 1.4 Å, and advances by (2.7, 4.7) Å. A move of under 0.3 Å is the surface's own rearrangement, such as a dimer's flip."}, "sites_and_saddles_in_r²SCAN+rVV10": {"lowest site": {"nearest_neighbours_A": "1 N at 1.77, 2 Ir at 2.55, 1 Ir at 2.81", "height_over_the_clean_slab's_outermost_atom_A": 0.9, "most_displaced_atom_of_the_slab": "N, by 1.55 Å, with its neighbours 2 Ir at 1.94, 1 Ir at 1.95 Å", "adatom's_Bader_charge_e": 0.35, "adatom's_Hirshfeld_moment_muB": 0.0, "atoms_around_the_adatom_A": "Ir 0.00 0.00 0.00; N 1.53 -0.88 -0.12; Ir 0.98 1.11 -2.08; Ir -0.47 -1.41 -2.08; Ir -1.74 1.00 -1.97; Ir 2.22 -1.28 -1.78; Ir -3.10 -1.38 -2.08; Ir -0.35 3.38 -2.08"}, "saddle of the hop": {"energy_over_the_lowest_site_eV": 0.892, "nearest_neighbours_A": "1 N at 1.87, 1 Ir at 2.48, 1 Ir at 2.57, 1 Ir at 2.95", "height_over_the_clean_slab's_outermost_atom_A": 0.94, "most_displaced_atom_of_the_slab": "N, by 1.58 Å, with its neighbours 1 Ir at 1.94, 2 Ir at 1.95 Å", "adatom's_Bader_charge_e": 0.3, "adatom's_Hirshfeld_moment_muB": 0.0, "adatom's_rough_share_of_the_motion_along_the_path": 0.75, "atoms_around_the_adatom_A": "Ir 0.00 0.00 0.00; N 1.20 1.23 -0.75; Ir -1.32 -0.28 -2.09; Ir 1.49 -0.26 -2.08; Ir 0.01 2.15 -2.02; Ir 0.03 -2.55 -1.97; N 1.47 -3.35 -0.90; Ir -2.61 2.16 -2.03; Ir 2.85 2.10 -1.93"}, "other site 1": {"energy_over_the_lowest_site_eV": 0.007, "nearest_neighbours_A": "1 N at 1.77, 1 Ir at 2.56, 1 Ir at 2.57, 1 Ir at 2.78", "height_over_the_clean_slab's_outermost_atom_A": 0.95, "most_displaced_atom_of_the_slab": "N, by 1.58 Å, with its neighbours 3 Ir at 1.94 Å", "adatom's_Bader_charge_e": 0.38, "adatom's_Hirshfeld_moment_muB": 0.0, "atoms_around_the_adatom_A": "Ir 0.00 0.00 0.00; N 1.53 0.87 -0.15; Ir -0.43 1.37 -2.12; Ir 0.93 -1.09 -2.13; Ir -1.74 -1.04 -1.90; Ir 2.22 1.27 -1.81; N -3.16 -0.23 -0.78; Ir -3.11 1.30 -2.01; Ir -0.45 -3.34 -2.11"}, "other site 2": {"energy_over_the_lowest_site_eV": 0.092, "nearest_neighbours_A": "1 N at 1.77, 1 Ir at 2.54, 1 Ir at 2.55", "height_over_the_clean_slab's_outermost_atom_A": 0.91, "most_displaced_atom_of_the_slab": "N, by 1.58 Å, with its neighbours 1 Ir at 1.93, 1 Ir at 1.94, 1 Ir at 1.95 Å", "adatom's_Bader_charge_e": 0.35, "adatom's_Hirshfeld_moment_muB": 0.0, "atoms_around_the_adatom_A": "Ir 0.00 0.00 0.00; N 1.52 0.90 -0.14; Ir 0.92 -1.11 -2.09; Ir -0.51 1.39 -2.08; Ir -1.73 -1.03 -2.00; Ir 2.24 1.34 -1.79; Ir -0.47 -3.37 -1.95; Ir -3.15 1.37 -1.99"}}, "clean_surface": {"work_function_eV": {"r²SCAN+rVV10": 5.8, "PBEsol": 5.78, "RPBE": 5.55}, "top_layer's_d_band_centre_from_the_Fermi_level_eV": {"r²SCAN+rVV10": {"Ir": -2.42}}}, "free_atom": {"moment_muB": {"r²SCAN+rVV10": 3.0, "PBEsol": 3.0, "RPBE": 3.0}}, "notes_on_the_results": {"doubts": ["The search in r²SCAN+rVV10 stopped at its limit of paths or time, with rival routes untraced, so a barrier may be too high, and the direction that is called the easiest is only the easiest that was found.", "r²SCAN+rVV10 converged on a lower saddle than the one given, which the search's last paths don't include, so it may have missed a lower route."]}, "run_times": ["r²SCAN+rVV10 relaxation of a bulk metal in the DFT code (1 atoms): 12 s on 8 vCPUs (AMD EPYC).", "r²SCAN+rVV10 relaxation of a clean slab (68 atoms): 1,289 s on 16 vCPUs (AMD EPYC).", "search for sites and paths on the learned potential PET-MAD-S v1.6.0 (69 atoms): 3,209 s on 8 vCPUs (Intel Xeon).", "r²SCAN+rVV10 single points that steer the search in the DFT code, 40 runs (69 atoms): 62 to 928 s each on 16 vCPUs (AMD EPYC, Intel Xeon, Intel Xeon Platinum 8259CL).", "search for sites and paths on the learned potential PET-MAD-S v1.6.0, corrected to the DFT points so far, 8 runs (69 atoms): 4,357 to 7,563 s each on 16 vCPUs (AMD EPYC, Intel Xeon).", "r²SCAN+rVV10 points that settle a minimum, and its search for lower states, in the DFT code, 4 runs (69 atoms): 1,207 to 2,826 s each on 16 vCPUs (AMD EPYC, Intel Xeon, Intel Xeon 6975P-C).", "r²SCAN+rVV10 points that settle a saddle, and its search for lower states, in the DFT code, 8 runs (69 atoms): 904 to 7,587 s each on 16 vCPUs (AMD EPYC, Intel Xeon, Intel Xeon 6975P-C).", "r²SCAN+rVV10 single point of a clean slab, with the search for lower states, in the DFT code (68 atoms): 1,452 s on 16 vCPUs (AMD EPYC).", "r²SCAN+rVV10 states of a free atom in the DFT code (1 atoms): 242 s on 8 vCPUs (AMD EPYC).", "r²SCAN+rVV10 single points for the adatom's vibrations in the DFT code, 2 runs (69 atoms): 363 to 459 s each on 16 vCPUs (AMD EPYC).", "PBEsol relaxation of a bulk metal in the DFT code (1 atoms): 8 s on 8 vCPUs (AMD EPYC).", "PBEsol relaxation of a clean slab, 2 runs (68 atoms): 61 to 479 s each on 16 vCPUs (Intel Xeon).", "PBEsol single point of a clean slab, with the search for lower states, in the DFT code (68 atoms): 779 s on 16 vCPUs (Intel Xeon).", "PBEsol states of a free atom in the DFT code (1 atoms): 33 s on 8 vCPUs (AMD EPYC).", "PBEsol points that settle a saddle, and its search for lower states, in the DFT code, 3 runs (69 atoms): 491 to 567 s each on 16 vCPUs (AMD EPYC).", "PBEsol points that settle a minimum, and its search for lower states, in the DFT code, 3 runs (69 atoms): 495 to 718 s each on 16 vCPUs (AMD EPYC, Intel Xeon).", "RPBE relaxation of a bulk metal in the DFT code (1 atoms): 9 s on 8 vCPUs (AMD EPYC).", "RPBE relaxation of a clean slab, 2 runs (68 atoms): 99 to 802 s each on 16 vCPUs (AMD EPYC, Intel Xeon).", "RPBE single point of a clean slab, with the search for lower states, in the DFT code (68 atoms): 620 s on 16 vCPUs (Intel Xeon).", "RPBE states of a free atom in the DFT code (1 atoms): 68 s on 8 vCPUs (AMD EPYC).", "RPBE points that settle a saddle, and its search for lower states, in the DFT code, 3 runs (69 atoms): 507 to 2,704 s each on 16 vCPUs (AMD EPYC, Intel Xeon).", "RPBE points that settle a minimum, and its search for lower states, in the DFT code, 3 runs (69 atoms): 534 to 948 s each on 16 vCPUs (AMD EPYC, Intel Xeon).", "r²SCAN+rVV10 relaxation of a clean slab (68 atoms): 15 s on one H100.", "r²SCAN+rVV10 single point of a clean slab, with the search for lower states, in the DFT code (68 atoms): 35 s on one H100.", "PBEsol relaxation of a clean slab (68 atoms): 12 s on one H100.", "PBEsol single point of a clean slab, with the search for lower states, in the DFT code (68 atoms): 21 s on one H100.", "RPBE relaxation of a clean slab (68 atoms): 13 s on one H100.", "RPBE single point of a clean slab, with the search for lower states, in the DFT code (68 atoms): 22 s on one H100."]}